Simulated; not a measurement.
{"material": "amorphous Al₀.₅Ca₀.₅O₀.₇₆N₀.₃₃ on 4H-SiC", "family": "amorphous insulators on GaN and silicon carbide", "design": {"channel": "4H-SiC", "host": "Al", "guest": "Ca", "share": 0.5, "nitrogen": 0.3}, "what": "one cell of amorphous Al₀.₅Ca₀.₅O₀.₇₆N₀.₃₃", "formula": "Al29Ca29N19O44", "method": "Quenched from the melt with the learned potential PET-MAD, which also gave the vibrations, and relaxed with its cell in r²SCAN (our DFT code). The gap with vibrations is from one snapshot, so its difference from the gap at rest is noisy. A gap is at Γ. It passes over one filled level for every 20 anions, and up to as many empty ones that are spread over fewer than ten atoms. Our DFT code is version 0.2.0, and VASP is version 6.6.1, in our patched build r10. PET-MAD gives forces in two ways, as the gradient of its energy and by a quicker direct prediction, which needn't agree with it. This cell was quenched with the gradient, and the glasses in the method's own check against measurements with the direct forces. The optical permittivity is from r²SCAN in VASP.", "check_against_measurements": {"summary": "Barriers for holes were compared with 18 photoemission values from three groups, mostly of simple oxides on GaN. A change of insulator within one group's values was 0.63 eV off, against 1.03 eV for predicting no change, but among the metal oxides alone it was hardly better than predicting no change. Barriers for electrons failed the same check (1.6 eV off, no better than no change), and oxynitrides, the interface's own dipole and the other properties are unchecked.", "properties": {"barrier for holes": {"bar": "missed, with an error in a change of 0.63 eV, where 0.5 was allowed and predicting no change gives 1.03", "least_change_taken_as_resolved": "0.65 eV"}}, "failed": {"barrier for electrons": "an error in a change of 1.63 eV, against a bar of 0.50 and 1.60 for predicting no change"}}, "known_limit": "Against 12 measured cases on GaN and SiC, ten of this method's conduction edges were within about 0.8 eV, as often high as low. MgO's was about 3 eV too low, and that of an oxide of Al and Ti 1.5 eV too high. So a change in the barrier for electrons between insulators was no better than predicting none.", "caveats": ["By our own rule, a cell is partly crystallised if its cations' strongest Bragg peak is over half a perfect crystal's. Glassy ones have 0.15 to 0.4 of it, and some lie between.", "The hybrid's gaps of these glasses can miss those of real films by about 2 eV either way. Silica's is 9.9 eV against a measured 8.9 (Afanas'ev and Stesmans, 2000), and MgO's barriers on GaN are 2.3 eV for holes and 0.1 for electrons, against a measured 1.2 and 2.8 (Supardan and colleagues, 2019)."], "quench_ps": 13.8, "partly_crystallised": false, "density_g_cm3": 2.836, "optical_permittivity_zz": 3.367, "gap_ev": {"r2scan": 2.445, "hse06": 3.225, "dielectric_dependent_pbe0": 4.306, "dielectric_dependent_pbe0_with_vibrations": 4.106}, "cations": {"Al": {"anions_around": 3.931, "median_bond_angstrom": 1.813}, "Ca": {"anions_around": 5.448, "median_bond_angstrom": 2.411}}, "largest_force_left_ev_angstrom": 0.058, "structure_from_learned_potential": {"lattice_angstrom": [[11.978, 0.0, 0.0], [0.0, 11.978, 0.0], [0.0, 0.0, 11.978]], "sites_fractional": [["Al", 0.5501, 0.3966, 0.9172], ["Al", 0.5685, 0.882, 0.4367], ["N", 0.0466, 0.3593, 0.084], ["Al", 0.9148, 0.164, 0.9506], ["N", 0.6443, 0.0002, 0.3913], ["N", 0.9196, 0.1396, 0.0999], ["N", 0.8809, 0.087, 0.393], ["Ca", 0.815, 0.2759, 0.401], ["Ca", 0.967, 0.8922, 0.3881], ["O", 0.2475, 0.4545, 0.6216], ["Al", 0.3324, 0.1401, 0.1217], ["N", 0.2524, 0.6597, 0.382], ["Al", 0.5391, 0.4097, 0.3856], ["N", 0.1702, 0.883, 0.9662], ["N", 0.6569, 0.4991, 0.8616], ["O", 0.0413, 0.0362, 0.654], ["Al", 0.7683, 0.7614, 0.5207], ["Ca", 0.5545, 0.1242, 0.9989], ["O", 0.2191, 0.1225, 0.2171], ["Ca", 0.2383, 0.2766, 0.9322], ["O", 0.9672, 0.5258, 0.9239], ["O", 0.1411, 0.9653, 0.4574], ["Ca", 0.1651, 0.0436, 0.8114], ["O", 0.4857, 0.8464, 0.7005], ["Ca", 0.6047, 0.663, 0.7086], ["Ca", 0.1809, 0.3174, 0.2145], ["O", 0.8408, 0.0831, 0.8497], ["O", 0.4589, 0.0941, 0.1745], ["Al", 0.3178, 0.9363, 0.9883], ["O", 0.817, 0.3299, 0.2261], ["O", 0.8597, 0.8572, 0.219], ["Al", 0.0622, 0.7834, 0.9123], ["Al", 0.772, 0.0274, 0.4796], ["Ca", 0.8002, 0.0392, 0.2169], ["O", 0.0209, 0.2802, 0.3256], ["Al", 0.7452, 0.3702, 0.8393], ["O", 0.5501, 0.7371, 0.1646], ["N", 0.9423, 0.8096, 0.8218], ["Al", 0.5387, 0.8756, 0.8347], ["Ca", 0.8291, 0.651, 0.9268], ["O", 0.2066, 0.6749, 0.1386], ["O", 0.2696, 0.2404, 0.7208], ["Ca", 0.4091, 0.7143, 0.5024], ["Al", 0.4148, 0.2665, 0.7479], ["N", 0.611, 0.7454, 0.4913], ["Al", 0.6402, 0.385, 0.6105], ["O", 0.6665, 0.002, 0.0884], ["Ca", 0.9193, 0.2095, 0.705], ["O", 0.0576, 0.1621, 0.904], ["Ca", 0.7573, 0.9323, 0.9467], ["N", 0.618, 0.3007, 0.4732], ["N", 0.9727, 0.4871, 0.4684], ["Ca", 0.6911, 0.4446, 0.1637], ["Al", 0.0024, 0.3778, 0.9367], ["O", 0.417, 0.8536, 0.9179], ["Al", 0.9745, 0.7815, 0.1773], ["O", 0.6595, 0.526, 0.5707], ["O", 0.6024, 0.0036, 0.8594], ["O", 0.749, 0.6098, 0.0896], ["Al", 0.0725, 0.5479, 0.8193], ["Al", 0.1689, 0.3488, 0.6907], ["Al", 0.6616, 0.6028, 0.4442], ["Al", 0.1208, 0.9216, 0.5961], ["O", 0.0079, 0.592, 0.6946], ["Ca", 0.5879, 0.6409, 0.0023], ["Al", 0.9424, 0.2757, 0.1714], ["O", 0.4221, 0.8911, 0.4301], ["O", 0.9893, 0.739, 0.0381], ["Ca", 0.292, 0.3008, 0.4984], ["O", 0.342, 0.4908, 0.2197], ["N", 0.7657, 0.3394, 0.6892], ["O", 0.827, 0.8923, 0.5216], ["O", 0.8123, 0.7037, 0.6507], ["N", 0.4816, 0.3623, 0.6487], ["O", 0.3348, 0.2897, 0.1058], ["N", 0.1065, 0.8539, 0.2289], ["O", 0.5173, 0.336, 0.2576], ["O", 0.3289, 0.8773, 0.1334], ["O", 0.0955, 0.2934, 0.5617], ["Ca", 0.8514, 0.5114, 0.6192], ["Al", 0.9552, 0.7316, 0.6941], ["N", 0.0038, 0.6509, 0.2634], ["Ca", 0.0499, 0.128, 0.4552], ["Ca", 0.0937, 0.0558, 0.0835], ["Ca", 0.5255, 0.9188, 0.1668], ["O", 0.1489, 0.6678, 0.8585], ["O", 0.4923, 0.1498, 0.6866], ["Ca", 0.3132, 0.7621, 0.78], ["Ca", 0.6721, 0.1416, 0.7574], ["O", 0.1957, 0.4108, 0.3813], ["O", 0.5178, 0.4518, 0.0541], ["O", 0.6432, 0.2761, 0.9081], ["O", 0.4099, 0.6203, 0.6674], ["O", 0.7755, 0.0912, 0.614], ["Ca", 0.7241, 0.7229, 0.2312], ["O", 0.6234, 0.5204, 0.3316], ["Ca", 0.2632, 0.9581, 0.3168], ["Ca", 0.1269, 0.6017, 0.5438], ["Al", 0.9237, 0.5875, 0.3709], ["Al", 0.5102, 0.2304, 0.5591], ["O", 0.4236, 0.3262, 0.8796], ["N", 0.4163, 0.4771, 0.4539], ["Ca", 0.8775, 0.9563, 0.7032], ["N", 0.1068, 0.3963, 0.8186], ["Al", 0.061, 0.3753, 0.4323], ["O", 0.0448, 0.7916, 0.5884], ["Al", 0.396, 0.4862, 0.609], ["Al", 0.1479, 0.7031, 0.2799], ["Ca", 0.5357, 0.1553, 0.3307], ["Al", 0.3016, 0.5147, 0.3607], ["N", 0.3084, 0.0877, 0.9792], ["N", 0.8007, 0.659, 0.4112], ["O", 0.4106, 0.1622, 0.4762], ["O", 0.6432, 0.7742, 0.8742], ["O", 0.2424, 0.9122, 0.6788], ["Al", 0.1919, 0.8185, 0.1052], ["Ca", 0.4014, 0.9927, 0.6057], ["O", 0.8755, 0.3075, 0.899], ["Ca", 0.0548, 0.5605, 0.0922], ["Al", 0.4281, 0.3914, 0.1548], ["Ca", 0.3838, 0.6779, 0.1998]]}, "structure_after_r2scan": {"lattice_angstrom": [[11.968, 0.008, -0.091], [0.008, 11.97, 0.075], [-0.091, 0.075, 11.913]], "sites_fractional": [["Al", 0.5511, 0.3969, 0.918], ["Al", 0.5672, 0.8832, 0.4396], ["N", 0.0445, 0.3613, 0.0862], ["Al", 0.9156, 0.1643, 0.9513], ["N", 0.644, 0.9978, 0.3866], ["N", 0.9221, 0.1388, 0.1013], ["N", 0.8811, 0.0872, 0.3935], ["Ca", 0.8143, 0.2754, 0.4032], ["Ca", 0.9662, 0.8914, 0.3892], ["O", 0.2484, 0.4552, 0.6212], ["Al", 0.3334, 0.1402, 0.1202], ["N", 0.2534, 0.6602, 0.383], ["Al", 0.5384, 0.4101, 0.3845], ["N", 0.1718, 0.8833, 0.964], ["N", 0.6576, 0.4997, 0.8628], ["O", 0.0412, 0.0351, 0.6533], ["Al", 0.7666, 0.7607, 0.5212], ["Ca", 0.5519, 0.1223, 0.9961], ["O", 0.2211, 0.1218, 0.2151], ["Ca", 0.2397, 0.2752, 0.9294], ["O", 0.967, 0.5273, 0.9217], ["O", 0.1415, 0.9655, 0.458], ["Ca", 0.1646, 0.0408, 0.8138], ["O", 0.4856, 0.8451, 0.6995], ["Ca", 0.6059, 0.6603, 0.7099], ["Ca", 0.182, 0.3169, 0.2149], ["O", 0.8413, 0.0829, 0.8508], ["O", 0.4609, 0.0959, 0.1739], ["Al", 0.32, 0.9352, 0.9882], ["O", 0.8154, 0.3265, 0.2253], ["O", 0.8596, 0.8599, 0.2155], ["Al", 0.0639, 0.7829, 0.9109], ["Al", 0.7711, 0.0268, 0.4778], ["Ca", 0.7992, 0.0418, 0.2168], ["O", 0.0217, 0.2794, 0.3252], ["Al", 0.7452, 0.3705, 0.8403], ["O", 0.5506, 0.7375, 0.1642], ["N", 0.945, 0.8098, 0.8178], ["Al", 0.5402, 0.8746, 0.8341], ["Ca", 0.8269, 0.6535, 0.9219], ["O", 0.2051, 0.6752, 0.1394], ["O", 0.27, 0.2418, 0.7211], ["Ca", 0.4072, 0.7162, 0.5057], ["Al", 0.4162, 0.265, 0.7487], ["N", 0.6093, 0.745, 0.4911], ["Al", 0.6399, 0.3838, 0.6092], ["O", 0.6648, 0.0007, 0.0891], ["Ca", 0.9213, 0.2108, 0.7083], ["O", 0.0569, 0.1615, 0.9022], ["Ca", 0.7576, 0.9335, 0.9504], ["N", 0.6169, 0.2996, 0.4735], ["N", 0.9699, 0.4848, 0.467], ["Ca", 0.6912, 0.4455, 0.1635], ["Al", 0.0025, 0.3795, 0.9372], ["O", 0.4191, 0.8531, 0.918], ["Al", 0.9747, 0.7849, 0.1755], ["O", 0.6587, 0.5252, 0.5705], ["O", 0.604, 0.0022, 0.8585], ["O", 0.7523, 0.6119, 0.0903], ["Al", 0.0736, 0.5486, 0.819], ["Al", 0.1688, 0.3507, 0.6908], ["Al", 0.6598, 0.6036, 0.4436], ["Al", 0.1198, 0.9204, 0.5968], ["O", 0.0098, 0.5924, 0.692], ["Ca", 0.5879, 0.642, 0.0033], ["Al", 0.9428, 0.2748, 0.1734], ["O", 0.4212, 0.8941, 0.433], ["O", 0.9895, 0.7413, 0.0367], ["Ca", 0.2919, 0.301, 0.5018], ["O", 0.3397, 0.4897, 0.2187], ["N", 0.7652, 0.3384, 0.6905], ["O", 0.8254, 0.8915, 0.5228], ["O", 0.8115, 0.7012, 0.6521], ["N", 0.4819, 0.3599, 0.6478], ["O", 0.3332, 0.2902, 0.1037], ["N", 0.1072, 0.8562, 0.2267], ["O", 0.5164, 0.3369, 0.2564], ["O", 0.3302, 0.8759, 0.1341], ["O", 0.0948, 0.2942, 0.5628], ["Ca", 0.8517, 0.5106, 0.618], ["Al", 0.9557, 0.7315, 0.6908], ["N", 0.0029, 0.6545, 0.2655], ["Ca", 0.0504, 0.1279, 0.4575], ["Ca", 0.0938, 0.0533, 0.0864], ["Ca", 0.527, 0.9205, 0.1743], ["O", 0.151, 0.6669, 0.8601], ["O", 0.4914, 0.1478, 0.6884], ["Ca", 0.3143, 0.7597, 0.7817], ["Ca", 0.6741, 0.1419, 0.7576], ["O", 0.1947, 0.4123, 0.3817], ["O", 0.5156, 0.4543, 0.0528], ["O", 0.6445, 0.2764, 0.9103], ["O", 0.4114, 0.6181, 0.6695], ["O", 0.7717, 0.0911, 0.6118], ["Ca", 0.7258, 0.7259, 0.2306], ["O", 0.624, 0.52, 0.3308], ["Ca", 0.2631, 0.9585, 0.3182], ["Ca", 0.127, 0.6019, 0.5408], ["Al", 0.9211, 0.5881, 0.3702], ["Al", 0.5101, 0.2284, 0.5596], ["O", 0.4258, 0.3241, 0.8805], ["N", 0.4171, 0.4776, 0.4533], ["Ca", 0.8766, 0.958, 0.7043], ["N", 0.1066, 0.3968, 0.8189], ["Al", 0.0606, 0.3751, 0.4311], ["O", 0.0438, 0.7909, 0.583], ["Al", 0.3974, 0.4857, 0.6089], ["Al", 0.148, 0.7047, 0.2802], ["Ca", 0.536, 0.1572, 0.3312], ["Al", 0.301, 0.515, 0.3601], ["N", 0.3105, 0.0868, 0.9772], ["N", 0.7997, 0.66, 0.412], ["O", 0.4092, 0.1621, 0.4754], ["O", 0.6457, 0.7731, 0.8744], ["O", 0.2414, 0.9092, 0.6808], ["Al", 0.1923, 0.8187, 0.1046], ["Ca", 0.3981, 0.9923, 0.6077], ["O", 0.877, 0.3076, 0.8994], ["Ca", 0.0501, 0.5618, 0.0948], ["Al", 0.4261, 0.3924, 0.1528], ["Ca", 0.3849, 0.6765, 0.1972]]}, "run_times": ["r²SCAN and HSE06 on the channel's crystal in our DFT code (8 atoms): 8 s on 16 vCPUs (Intel Xeon).", "melt and quench of the insulator on the channel with PET-MAD, 10 runs (295 atoms): 823 to 1,951 s each on 16 vCPUs (AMD EPYC, Intel Xeon).", "r²SCAN relaxation of the stack in our DFT code, 10 runs (391 atoms): 175 to 945 s each on 16 vCPUs (AMD EPYC, Intel Xeon).", "melt, quench and vibrations of the glass with PET-MAD, on its energy's gradient, 6 runs (121 atoms): 3,616 to 4,024 s each on 4 vCPUs (AMD EPYC).", "r²SCAN relaxation of the glass in our DFT code, 6 runs (121 atoms): 118 to 326 s each on 16 vCPUs (AMD EPYC, Intel Xeon).", "levels of the glass in our DFT code, once with HSE06 and twice with dielectric-dependent PBE0, 6 runs (121 atoms): 220 to 480 s each on 16 vCPUs (AMD EPYC, Intel Xeon)."]}